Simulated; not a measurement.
{"defect": "a vacancy of O", "passivant": "F", "place": "0.5 Å into the amorphous SiO₂ from interface 1, amorphous Al₂O₃ under amorphous SiO₂", "stack": "amorphous Al₂O₃ on amorphous SiO₂", "series": ["the passivants of one O vacancy (at O196, a vacancy of O) in a stack of amorphous Al₂O₃ on amorphous SiO₂, by the passivant", "F at the O vacancy of amorphous SiO₂ in a stack of amorphous Al₂O₃ on amorphous SiO₂, by its depth at interface 1, amorphous Al₂O₃ under amorphous SiO₂"], "model": "The clean cell has 235 atoms and is 11.0 × 11.0 Å in the plane. It repeats 11 Å of amorphous Al₂O₃ and 13 Å of amorphous SiO₂, with no vacuum. The periodic stack has 11 Å of amorphous Al₂O₃ and 13 Å of amorphous SiO₂, with two abrupt interfaces and no hydrogen. Both glasses were melted and quenched together, with walls to keep their cations from mixing, on the learned potential NEP89, and then annealed on the learned potential PET-MAD, while a restraint kept the layers from polarising along the normal. This one was chosen from 8 that r²SCAN relaxed, by their energies, gaps, built-in fields and odd coordinations. r²SCAN aged it by keeping whichever of 140 local disturbances lowered it, and relaxed its atoms and its period at a fixed area. It is one model of many possible local structures.", "method": "Plane-wave PAW DFT in our DFT code, with waves that fade out about a cutoff of 510 eV and end at 561, the one k-point (¼, ¼, ¼) and 0.01 eV of Gaussian smearing. The meta-GGA r²SCAN and the screened hybrid HSE06 each relaxed all the atoms, at a fixed lattice. The learned potential PET-MAD, which knows no charge, relaxed 42 starts of the bare defect and 46 with the passivant, and proposed their forms. Rough neutral single points, and then the relaxed states' orbitals, suggested which charges could be stable with the Fermi level between about -0.5 and 7.0 eV on HSE06's scale below. No charge past ±4 was tried, nor past ±2 in a cell that differs from the clean one only by an O atom or an added H. r²SCAN relaxed the likeliest forms, and any that were built by rule, with the charge +2, +1, 0 or −1 when bare and +1, 0 or −1 with the passivant. In each charge that the bare defect or the passivated one held, it also relaxed any new form among the lowest two that another learned potential found from those forms and 32 or more distortions. For the bare and the passivated defect that search had two rounds, whose starts and forms are counted together, repeats included. The second had more and other distortions, and handed up to twice as many forms to r²SCAN. At the last, a lower form also counted if its spin lay on atoms further out, of any element, that the defect's own rebonding had left short of a bond. At the last, one or more charges were also relaxed from the next charge's atoms. After that, each cell was started from the other's stable states, with the passivant taken out or put in as ions. HSE06 relaxed the lowest of them, and further starts. Each charge's lowest state was then solved again with a free spin and a search for lower electronic states. A charge counts only if it stays at the defect, and its periodic images are removed by this study's own solution of Komsa and Pasquarello's model for layered dielectrics. The single points are only of the charges that HSE06 holds. So small a cell can't show a shallow level. A layer's band edges are calculated apart, in the same functional on a k-mesh, and lined up by the potential at its inner atoms. They are the bulk material's, and lack a thin layer's confinement, though a monolayer's are those of the lone sheet. A crystal's have r²SCAN's shift from spin–orbit coupling, which nothing else has, and a glass's lie in the tails of its bands. No energy has vibrations or temperature.", "known_errors": "Against 10 measured activation energies of H₂'s reaction with dangling bonds and of the H's loss, with zero-point terms, HSE06 was 0.35 eV off on average (16% of their size). That missed our marks, but beat predicting no change between like cases. The others' mean misses were: HISS 0.36 eV (17%), r²SCAN 0.39 eV (18%). At the Si and Ge of a channel, its barriers counted from H₂ in the gas were on average 0.33 eV too low (21%), and its energies to free an H atom 0.48 eV too high (18%). Some of the measured barriers count from H₂ dissolved in the oxide, which could move that first error by 0.1 eV (6%) either way. Those are all in Si, SiGe, SiC or SiO₂, and no other material's, passivant's or step's energy was checked. r²SCAN's anharmonic X–H stretches were on average 2.6% from 12 measured ones, some of them on free surfaces. That failed our check, as it did no better between like cases than predicting no change. Against 10 measured levels of dangling bonds at Si and SiC under SiO₂, HSE06 was 0.58 eV off on average (28% of the gap). That failed our check, as it did no better between like cases than predicting no change. On Si its +1/0 levels were on average 0.31 eV too low (28%), and its 0/−1 levels 0.13 eV too high (12%). On SiC those of a C adatom over a second-layer C, which may not be the measured centre, were 2.01 eV too high (62%). Against 46 measured levels of main-group defects in bulk crystals, placed in the middle of such stacks' channels, HSE06 gave a value for 43, and was 0.13 eV off on average (7% of the gap). That missed our marks, but beat predicting no change between like cases. Against 24 measured levels of transition metals placed likewise, HSE06 was 0.18 eV off on average (13% of the gap). That passed our check. Against 9 measured levels in insulators, which are less surely assigned, HSE06 gave a value for 7, and was 0.54 eV off on average (8% of the insulator's calculated gap), mostly too low. That missed our marks, but beat predicting no change between like cases. Against 36 measured valence offsets at insulators, HSE06 was 0.73 eV off on average (36% of their size), mostly too low. That missed our marks, but beat predicting no change between like cases. HSE06's isotropic hyperfine couplings were a median of 22% from 9 measured ones. That missed our marks, but beat predicting no change between like cases. A 4×4 k-mesh moved r²SCAN's formation energies of seven defects by up to 0.03 eV (about 1%) in a stack on Si that is 12 Å wide, and a Si vacancy's by 0.18 eV (about 5%) in one of 11 Å. The search for forms had one round unless the method says two, and it can miss a lower one, above all in a glass. After one round, a harder search put some charge over 0.1 eV lower in r²SCAN in 18 of 70 random defects, by 0.55 eV on average (19% of those formation energies) and up to 1.3. After two, a third round did so in 8 of 50 others, by 0.47 eV on average (23% of those formation energies) and up to 1.0. A state with fewer than two unpaired electrons had our DFT code's light search for lower electronic states, and its standard one lowered none of 180 such states. In 139 defects, VASP's r²SCAN levels on the same structures differed by 0.02 eV on average (0.8% of the first layer's HSE06 gap). In 73 cases drawn at random, a wider search from another seed found a passivated form over 0.1 eV lower in r²SCAN for 21, by up to 3.44 eV (74% of its binding energy). In 69 cases, VASP's r²SCAN binding energy on the same structures differed by 0.03 eV on average (0.5%).", "notes": ["The lone interstitial: In HSE06's charge −1 it brings the new bond Si151–F236. Charge +1 is lower in part of the gap, with holes in a new bond between two of the stack's anions beside the F.", "Where a charge has rebonded, that goes into its binding and reaction energies too.", "Bare: In HSE06's charge +2 the form given has rebonded, so that the defect left the site at which it was made, or spread into the glass. A level to a charge that stayed includes that rearrangement, which needn't be undone when the carrier returns.", "Bare: In HSE06 the far atoms' potential fits the model of charge +2 poorly, so its correction is less sure.", "Bare: The defect may have further levels in its own layer's wider gap, since a charge whose orbital lies in the bands of amorphous Al₂O₃ can't be kept on it here.", "With the passivant: In HSE06 these atoms have left their sites in the clean stack, by up to 3.2 Å: in charge +1 and 0, O58; in charge −1, F236. The energies and levels of such a charge include that rearrangement.", "With the passivant: In HSE06's charge 0 the defect's rebonding has left Al33 short of a bond, about 6 Å away and 4.8 Å into the amorphous Al₂O₃ from interface 1, amorphous Al₂O₃ under amorphous SiO₂. In charge 0 an unpaired electron is centred there. A carrier on such an atom counts as staying at the defect, but the place given and the model of the images don't follow it there. ", "With the passivant: The defect may have further levels in its own layer's wider gap, since a charge whose orbital lies in the bands of amorphous Al₂O₃ can't be kept on it here.", "With the passivant: In charge −1 the F has bonded to Al50, 3.2 Å from the vacant site, and the vacancy has the bare neutral's Al39–Si149 bond. That charge's energies and levels are those of the neutral vacancy with a fluoride beside it."], "conventions": "Edges, levels and orbitals count from each functional's own valence edge of amorphous Al₂O₃, where that layer comes nearest to the bare defect, though a lone interstitial inside that layer counts from the edge at its own place. A built-in field makes that edge vary with depth, which moves any energy that changes the charge. A binding energy is what it takes to remove the passivant, and a reaction energy is negative where passivation gives energy off. An energy at an edge or at mid-gap has the Fermi level there in amorphous Al₂O₃, and each defect in its lowest held charge. Atoms keep their numbers in the clean stack, added ones follow those, and z runs across the layers. Each near atom is at its periodic image nearest the defect, so a bond may cross the cell's edge. An IAO charge is an atom's charge in our DFT code's intrinsic atomic orbitals.", "band_edges_eV": {"HSE06": {"amorphous Al₂O₃": {"valence": 0.0, "conduction": 5.44}, "amorphous SiO₂": {"valence": -0.52, "conduction": 6.95}}, "HISS": {"amorphous Al₂O₃": {"valence": 0.0, "conduction": 6.51}, "amorphous SiO₂": {"valence": -0.51, "conduction": 8.03}}, "TASK": {"amorphous Al₂O₃": {"valence": 0.0, "conduction": 6.12}, "amorphous SiO₂": {"valence": -0.53, "conduction": 7.97}}, "r²SCAN": {"amorphous Al₂O₃": {"valence": 0.0, "conduction": 4.37}, "amorphous SiO₂": {"valence": -0.51, "conduction": 5.85}}}, "binding_energy_eV": {"against a free F atom": {"with both in charge +1": {"HSE06": 7.21, "HISS": 7.4, "r²SCAN": 7.34}, "with both in charge 0": {"HSE06": 4.36, "HISS": 4.46, "r²SCAN": 4.66}, "at the valence edge": {"HSE06": 3.57, "HISS": 3.11, "r²SCAN": 4.8}, "at mid-gap": {"HSE06": 5.94, "HISS": 6.28, "r²SCAN": 5.85}, "at the conduction edge": {"HSE06": 5.88, "HISS": 6.33, "r²SCAN": 5.99}}, "against interstitial F, as found at one place 4.7 Å into the amorphous SiO₂": {"at the valence edge, with that as the fluoride ion": {"HSE06": 4.07, "r²SCAN": 4.17}, "at mid-gap, with that as the fluoride ion": {"HSE06": 3.72, "r²SCAN": 3.04}, "at the conduction edge, with that as the fluoride ion": {"HSE06": 0.94, "r²SCAN": 0.99}, "at the valence edge, with that in its lowest charge, which in HSE06 is +1": {"HSE06": 1.74, "r²SCAN": 3.15}}}, "reaction_energy_at_mid-gap_eV": {"exchanging atoms with F₂ molecules": {"HSE06": -5.16, "HISS": -5.63, "r²SCAN": -5.0}, "from HF, giving off 1/2 H₂": {"HSE06": -2.26, "HISS": -2.59, "r²SCAN": -2.18}}, "effect on the gap of amorphous Al₂O₃": {"bare, it has a deep level in the gap, with a charge that has rebonded; with the passivant, it has a deep level in the gap": ["HSE06", "HISS", "TASK", "r²SCAN"]}, "lowest_held_charges_as_the_Fermi_level_rises_through_that_gap": {"bare": {"HSE06": ["+2", "0"], "HISS": ["+2", "0"], "TASK": ["+2", "0"], "r²SCAN": ["+2", "0"]}, "passivated": {"HSE06": ["+1", "−1"], "HISS": ["+1", "−1"], "TASK": ["+1", "−1"], "r²SCAN": ["+1", "−1"]}}, "charge_transition_levels_eV": {"bare": {"+2/+1, which are never the lowest together in HSE06": {"HSE06": 3.65, "HISS": 4.29, "TASK": 3.09, "r²SCAN": 2.54}, "+2/0": {"HSE06": 2.55, "HISS": 3.21, "TASK": 2.0, "r²SCAN": 1.62}, "+1/0, which are never the lowest together in HSE06": {"HSE06": 1.44, "HISS": 2.13, "TASK": 0.91, "r²SCAN": 0.7}}, "passivated": {"+1/0, which are never the lowest together in HSE06": {"HSE06": 4.29, "HISS": 5.08, "TASK": 3.79, "r²SCAN": 3.38}, "+1/−1": {"HSE06": 4.11, "HISS": 4.85, "TASK": 3.54, "r²SCAN": 3.21}, "0/−1, which are never the lowest together in HSE06": {"HSE06": 3.93, "HISS": 4.63, "TASK": 3.3, "r²SCAN": 3.04}}}, "agreement_of_the_functionals": {"spread_of_the_binding_energy_at_mid-gap": "0.43 eV, or 7% of HSE06's binding energy", "all_give_the_reaction_with_the_elements_one_sign": true}, "bare_at_mid-gap_in_HSE06": [{"charge": "0", "net_spin_moment_mu_B": 0, "atoms": [{"atom": "Si149", "bonds_angstrom": {"O85": 1.64, "O207": 1.656, "O64": 1.724, "Al39": 2.578}, "bond_angles_degrees": [95.0, 100.5, 101.1, 103.5, 115.8, 133.8], "iao_charge": 1.26, "iao_charge_in_the_clean_stack": 1.82}, {"atom": "Al39", "bonds_angstrom": {"O94": 1.773, "O122": 1.782, "O213": 1.978, "O206": 1.982, "Si149": 2.578}, "iao_charge": 1.04, "iao_charge_in_the_clean_stack": 1.32}], "distances_across_the_defect_angstrom": {"Si149–Al39": 2.58}, "new_bonds_angstrom": {"Al39–Si149": 2.58}, "largest_move_of_a_host_atom_angstrom": {"within 5 Å": 0.27, "beyond": 0.18}, "localised_orbitals": [{"eV": 0.6, "spin": "both", "filling": 1.0, "share_on_the_near_atoms": 0.91, "largest_shares": {"Si149": 0.37, "Al39": 0.19, "O207": 0.06, "O64": 0.06}}], "included_correction_for_periodic_images_eV": 0.0}], "passivated_in_HSE06": [{"charge": "+1", "net_spin_moment_mu_B": 0, "atoms": [{"atom": "F236", "bonds_angstrom": {"Si149": 1.566}, "iao_charge": -0.49}, {"atom": "Al23", "bonds_angstrom": {"O58": 1.738, "O218": 1.751, "O98": 1.757, "O75": 1.773}, "bond_angles_degrees": [102.5, 103.5, 108.9, 112.0, 114.6, 115.0], "iao_charge": 1.36, "iao_charge_in_the_clean_stack": 1.32}, {"atom": "O94", "bonds_angstrom": {"Al39": 1.797, "Al6": 1.811, "Al52": 2.007}, "bond_angles_degrees": [90.9, 94.5, 131.7], "iao_charge": -0.92, "iao_charge_in_the_clean_stack": -0.92}, {"atom": "Al29", "bonds_angstrom": {"O230": 1.721, "O185": 1.749, "O111": 1.764, "O217": 1.773}, "bond_angles_degrees": [90.6, 102.2, 105.5, 107.0, 108.5, 137.0], "iao_charge": 1.35, "iao_charge_in_the_clean_stack": 1.32}, {"atom": "O123", "bonds_angstrom": {"Al27": 1.795, "Al41": 1.872, "Al16": 1.983}, "bond_angles_degrees": [92.9, 94.5, 117.4], "iao_charge": -0.89, "iao_charge_in_the_clean_stack": -0.9}, {"atom": "Al33", "bonds_angstrom": {"O73": 1.695, "O212": 1.722, "O75": 1.821, "O113": 1.88}, "bond_angles_degrees": [86.5, 95.0, 97.4, 103.6, 124.1, 153.6], "iao_charge": 1.37, "iao_charge_in_the_clean_stack": 1.38}, {"atom": "O58", "bonds_angstrom": {"Al23": 1.738, "Al31": 1.79, "Al39": 1.872}, "bond_angles_degrees": [96.1, 118.3, 136.4], "iao_charge": -0.92, "iao_charge_in_the_clean_stack": -0.9}, {"atom": "Al37", "bonds_angstrom": {"O101": 1.687, "O221": 1.793, "O99": 1.812, "O100": 1.847}, "bond_angles_degrees": [84.8, 91.2, 93.7, 122.1, 125.6, 127.8], "iao_charge": 1.39, "iao_charge_in_the_clean_stack": 1.35}], "new_bonds_angstrom": {"Al3–O74": 2.18, "Al16–O123": 1.98, "Al18–O92": 2.07, "Al33–O113": 1.88, "Al39–O58": 1.87, "Al52–O94": 2.01, "Si149–F236": 1.57}, "broken_bonds_angstrom": {"Al23–O94": 3.37, "Al29–O123": 2.52, "Al33–O58": 3.89, "Al37–O197": 3.0}, "largest_move_of_a_host_atom_angstrom": {"within 5 Å": 1.5, "beyond": 0.85}, "included_correction_for_periodic_images_eV": -0.02, "near_atoms_angstrom": {"F236": [-0.03, 0.04, -0.05], "Si149": [-0.64, -1.28, -0.63], "O85": [-1.6, -1.94, 0.43], "O207": [0.45, -2.27, -1.25], "O64": [-1.63, -0.86, -1.93], "O122": [-0.55, 2.66, -0.41], "Al39": [0.54, 2.06, -1.76], "O58": [0.66, 0.43, -2.66], "O206": [2.15, 1.81, -0.7], "O195": [1.01, 2.18, 1.65], "O171": [2.4, -1.6, 0.43], "Si161": [-0.42, 2.76, 1.24], "O107": [-1.5, 1.85, 2.0], "Si133": [2.43, 1.98, 0.94], "Al31": [-1.06, 0.35, -3.15], "O213": [-1.17, 1.98, -2.6], "Al4": [2.31, -2.47, -1.09], "Al23": [2.19, -0.02, -3.35], "O218": [2.61, -1.63, -2.81], "O94": [1.53, 3.22, -2.72], "Al6": [3.1, 2.71, -1.99], "O98": [3.49, 1.13, -3.07], "O75": [1.88, 0.13, -5.09], "Al52": [1.98, 5.15, -2.43], "Al33": [1.26, -1.24, -6.12], "O212": [-0.05, -0.4, -6.84], "O113": [0.86, -3.05, -6.46], "O73": [2.74, -1.53, -6.89], "Al16": [-0.57, -3.35, -7.73], "O230": [-4.3, -3.05, -7.98], "O123": [-1.93, -3.56, -9.16], "Al41": [-1.86, -5.43, -9.09], "O101": [-2.03, -0.84, 10.54], "Al27": [-0.94, -2.74, -10.41], "O221": [-1.61, -1.13, -10.76], "Al29": [-4.38, -4.13, -9.32], "O217": [5.19, -4.92, -8.62], "O99": [-1.26, 1.31, -11.65], "O185": [-3.46, -5.49, -9.92], "Al37": [-1.34, -0.36, 12.0], "O100": [0.49, -0.37, -12.08], "O111": [-4.98, -3.2, -10.69]}}, {"charge": "0", "net_spin_moment_mu_B": 1, "atoms": [{"atom": "F236", "bonds_angstrom": {"Si149": 1.567}, "iao_charge": -0.49}, {"atom": "Al33", "bonds_angstrom": {"O73": 1.729, "O212": 1.762, "O75": 1.828}, "bond_angles_degrees": [94.0, 102.2, 110.4], "iao_charge": 1.03, "iao_charge_in_the_clean_stack": 1.38}, {"atom": "Al23", "bonds_angstrom": {"O58": 1.737, "O98": 1.76, "O218": 1.771, "O75": 1.781}, "bond_angles_degrees": [100.8, 101.8, 105.5, 109.0, 115.9, 124.4], "iao_charge": 1.33, "iao_charge_in_the_clean_stack": 1.32}, {"atom": "O94", "bonds_angstrom": {"Al39": 1.795, "Al6": 1.807, "Al52": 2.0}, "bond_angles_degrees": [91.6, 95.0, 131.0], "iao_charge": -0.92, "iao_charge_in_the_clean_stack": -0.92}, {"atom": "O58", "bonds_angstrom": {"Al23": 1.737, "Al31": 1.803, "Al39": 1.828}, "bond_angles_degrees": [98.2, 117.1, 128.6], "iao_charge": -0.92, "iao_charge_in_the_clean_stack": -0.9}, {"atom": "Al37", "bonds_angstrom": {"O101": 1.689, "O221": 1.784, "O99": 1.813, "O100": 1.846}, "bond_angles_degrees": [84.6, 93.1, 94.7, 121.2, 125.5, 126.7], "iao_charge": 1.38, "iao_charge_in_the_clean_stack": 1.35}, {"atom": "O197", "bonds_angstrom": {"Si155": 1.63, "Al27": 1.723}, "bond_angles_degrees": [161.3], "iao_charge": -0.94, "iao_charge_in_the_clean_stack": -0.89}], "new_bonds_angstrom": {"Al3–O74": 2.14, "Al39–O58": 1.83, "Al52–O94": 2.0, "Si149–F236": 1.57}, "broken_bonds_angstrom": {"Al23–O94": 3.26, "Al33–O58": 3.51, "Al37–O197": 2.93}, "largest_move_of_a_host_atom_angstrom": {"within 5 Å": 1.59, "beyond": 0.85}, "hirshfeld_spins": {"Al33": 0.4, "Al31": 0.09, "O75": 0.06}, "hyperfine_couplings_MHz": [{"atom": "Al33", "isotope": "Al-27", "isotropic": 839.1, "principal_values": [802.2, 803.1, 912.0]}, {"atom": "O75", "isotope": "O-17", "isotropic": -83.9, "principal_values": [-99.3, -76.7, -75.5]}, {"atom": "O125", "isotope": "O-17", "isotropic": -62.9, "principal_values": [-78.1, -55.5, -55.2]}, {"atom": "Al31", "isotope": "Al-27", "isotropic": 38.4, "principal_values": [34.8, 35.0, 45.5]}], "localised_orbitals": [{"eV": 3.08, "spin": "up", "filling": 1.0, "share_on_the_near_atoms": 0.65, "largest_shares": {"Al33": 0.41, "O125": 0.1, "O75": 0.07, "Al31": 0.07}}, {"eV": 5.28, "spin": "down", "filling": 0.0, "share_on_the_near_atoms": 0.48, "largest_shares": {"Al33": 0.23, "Al31": 0.09, "O56": 0.06, "O125": 0.06}}], "included_correction_for_periodic_images_eV": 0.0}, {"charge": "−1", "net_spin_moment_mu_B": 0, "atoms": [{"atom": "F236", "bonds_angstrom": {"Al50": 1.721}, "iao_charge": -0.61}], "new_bonds_angstrom": {"Al11–O121": 2.05, "Al32–O118": 1.97, "Al39–Si149": 2.58, "Al50–F236": 1.72}, "largest_move_of_a_host_atom_angstrom": {"within 5 Å": 0.61, "beyond": 0.8}, "localised_orbitals": [{"eV": 1.24, "spin": "both", "filling": 1.0, "share_on_the_near_atoms": 0.74, "largest_shares": {"Si149": 0.38, "Al39": 0.19, "O213": 0.09, "O207": 0.06}}], "included_correction_for_periodic_images_eV": 0.09}], "higher_forms_with_the_passivant": {"charge +1": {"HSE06": [{"eV_higher": 0.13, "net_spin_moment_mu_B": 0, "new_bonds_angstrom": {"Al39–F236": 1.91, "Si149–F236": 1.64}}], "r²SCAN": [{"eV_higher": 0.07, "net_spin_moment_mu_B": 0, "new_bonds_angstrom": {"Al39–F236": 1.91, "Si149–F236": 1.64}}, {"eV_higher": 0.79, "net_spin_moment_mu_B": 0, "new_bonds_angstrom": {"Al4–F236": 1.65, "Al8–O218": 1.84, "Al13–O178": 1.92, "Al16–O123": 2.04, "Al33–O113": 2.16, "Al33–O125": 1.98, "Al39–O58": 1.86, "Al52–O94": 2.12, "O118–Si149": 1.68}, "broken_bonds_angstrom": {"Al4–O218": 3.19, "Al6–O86": 2.47, "Al8–O77": 3.85, "Al8–O118": 3.06, "Al9–O125": 3.2, "Al22–O118": 2.32, "Al23–O94": 3.46, "Al33–O58": 3.63, "Al47–O116": 2.8}}, {"eV_higher": 1.05, "net_spin_moment_mu_B": 0, "new_bonds_angstrom": {"Al39–O129": 1.85, "Si149–F236": 1.57}, "broken_bonds_angstrom": {"Al22–O129": 2.86, "Al39–O206": 3.37, "Al47–O116": 2.44}}, {"eV_higher": 2.28, "net_spin_moment_mu_B": 0, "new_bonds_angstrom": {"Al3–O74": 2.22, "Al16–O123": 2.04, "Al18–O92": 2.11, "Al33–O113": 1.88, "Al39–O58": 1.87, "Al50–F236": 1.73, "Al52–O94": 1.95, "O118–Si149": 1.7}, "broken_bonds_angstrom": {"Al22–O118": 2.61, "Al23–O94": 3.37, "Al29–O123": 2.38, "Al33–O58": 3.97, "Al37–O197": 2.97}}]}, "charge 0": {"HSE06": [{"eV_higher": 0.65, "net_spin_moment_mu_B": 1, "new_bonds_angstrom": {"Si149–F236": 1.59}}, {"eV_higher": 0.68, "net_spin_moment_mu_B": 1, "new_bonds_angstrom": {"Al39–F236": 1.75, "Si149–F236": 1.93}}], "r²SCAN": [{"eV_higher": 0.59, "net_spin_moment_mu_B": 1, "new_bonds_angstrom": {"Al23–F236": 2.05, "Al39–F236": 1.76}}, {"eV_higher": 1.14, "net_spin_moment_mu_B": 1, "new_bonds_angstrom": {"Si149–F236": 1.57}, "broken_bonds_angstrom": {"Al39–O206": 3.69}}, {"eV_higher": 1.25, "net_spin_moment_mu_B": 1, "new_bonds_angstrom": {"Al39–F236": 1.83, "Si149–F236": 1.75}}, {"eV_higher": 1.73, "net_spin_moment_mu_B": 1, "new_bonds_angstrom": {"Al11–O121": 2.13, "Al32–O118": 2.03, "Al50–F236": 1.72}}]}, "charge −1": {"HSE06": [{"eV_higher": 0.24, "net_spin_moment_mu_B": 0, "new_bonds_angstrom": {"Al3–O74": 2.16, "Al39–O58": 1.77, "Al52–O94": 1.97, "Si149–F236": 1.57}, "broken_bonds_angstrom": {"Al23–O94": 3.2, "Al33–O58": 3.32, "Al37–O197": 2.9}}, {"eV_higher": 0.3, "net_spin_moment_mu_B": 0, "new_bonds_angstrom": {"Al11–O85": 1.99, "Al39–Si149": 2.54, "Si149–F236": 1.64}, "broken_bonds_angstrom": {"Al8–O116": 2.52}}], "r²SCAN": [{"eV_higher": 0.38, "net_spin_moment_mu_B": 0, "new_bonds_angstrom": {"Al3–O74": 2.15, "Al39–O58": 1.77, "Al52–O94": 1.97, "Si149–F236": 1.57}, "broken_bonds_angstrom": {"Al23–O94": 3.19, "Al33–O58": 3.32, "Al37–O197": 2.91}}, {"eV_higher": 0.49, "net_spin_moment_mu_B": 0, "new_bonds_angstrom": {"Al11–O85": 2.05, "Al23–F236": 1.86, "Al39–F236": 1.77}, "broken_bonds_angstrom": {"Al8–O116": 2.48, "Al30–O175": 2.56}}, {"eV_higher": 0.61, "net_spin_moment_mu_B": 0, "new_bonds_angstrom": {"Al3–O74": 2.13, "Al23–Al39": 2.56, "Al52–O94": 1.92, "Si149–F236": 1.57}, "broken_bonds_angstrom": {"Al23–O94": 3.13, "Al37–O197": 2.94}}]}}, "run_times": ["r²SCAN relaxation in our DFT code, 32 runs (234 to 236 atoms): 40 to 576 s each on 16 vCPUs (AMD EPYC, AMD EPYC 9755, AMD EPYC 9R45, Intel Xeon, Intel Xeon 6975P-C, Intel Xeon Platinum 8259CL).", "search of the defect's forms with the learned potential PET-MAD, 6 runs (234 to 236 atoms): 140 to 594 s each on 16 vCPUs (AMD EPYC, Intel Xeon).", "r²SCAN single point with a search for lower states in our DFT code, 6 runs (234 to 236 atoms): 67 to 219 s each on 16 vCPUs (AMD EPYC, AMD EPYC 9755, Intel Xeon).", "r²SCAN rough single points on the proposed forms in our DFT code, 12 runs (234 to 236 atoms): 22 to 254 s each on 16 vCPUs (AMD EPYC, AMD EPYC 9755, Intel Xeon, Intel Xeon Platinum 8375C).", "relaxations with a learned potential, and not DFT, 16 runs (234 to 236 atoms): 7 to 22 s each on one shared H100.", "HSE06 relaxation in our DFT code (235 atoms): 16 s on one H200.", "HSE06 single point with a search for lower states in our DFT code (235 atoms): 25 s on one H200.", "HSE06 relaxation in our DFT code, 8 runs (234 to 236 atoms): 198 to 1,827 s each on 16 vCPUs (AMD EPYC, Intel Xeon).", "HSE06 single point with a search for lower states in our DFT code, 6 runs (234 to 236 atoms): 597 to 2,341 s each on 16 vCPUs (AMD EPYC, Intel Xeon).", "r²SCAN relaxation in our DFT code, 36 runs (234 to 235 atoms): 10 to 21 s each on one H100.", "r²SCAN single point with a search for lower states in our DFT code, 6 runs (234 to 235 atoms): 10 to 11 s each on one H100.", "HSE06 relaxation in our DFT code, 11 runs (234 to 235 atoms): 13 to 29 s each on one H100.", "HSE06 single point with a search for lower states in our DFT code, 6 runs (234 to 235 atoms): 24 to 28 s each on one H100.", "HISS single point with a search for lower states in our DFT code, 4 runs (234 to 235 atoms): 38 to 42 s each on one H100.", "HISS single point with a search for lower states in our DFT code (235 atoms): 36 s on one H200.", "HISS single point with a search for lower states in our DFT code, 2 runs (234 atoms): 809 to 1,425 s each on 16 vCPUs (AMD EPYC, Intel Xeon).", "TASK single point with a search for lower states in our DFT code, 4 runs (234 to 235 atoms): 10 to 14 s each on one H100.", "TASK single point with a search for lower states in our DFT code, 3 runs (234 to 235 atoms): 71 to 158 s each on 16 vCPUs (AMD EPYC, Intel Xeon)."]}